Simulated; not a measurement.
{"formula": "Mg3Pt2Zn4", "space_group": "P-3m1", "property": "plasma frequency and Fermi velocity", "method": {"name": "r²SCAN", "program": "The DFT code and BoltzTraP2 26.3.1", "known_error": "In our tests on 28 metals, its plasma frequencies missed the measured ones by 13% in the median and were mostly too high, most of all in the magnets Fe and FeSn, at 1.7 and 2.6 times the measured."}, "notes": ["BoltzTraP2 interpolated the bands from 192 irreducible k-points. The sums over the Fermi surface are at 300 K, without spin–orbit coupling. The plasma frequency is Drude's, unscreened. All electrons are taken to have one mean free path λ, which isn't calculated. Correlations that make electrons heavier are left out."], "structure": {"cell": {"a": 4.407, "c": 8.121}, "sites": [["Mg", "1a", 0, 0, 0], ["Mg", "2d", "1/3", "2/3", 0.4244], ["Pt", "2d", "1/3", "2/3", 0.7714], ["Zn", "2c", 0, 0, 0.3301], ["Zn", "2d", "1/3", "2/3", 0.0998]], "relaxed_in": "r²SCAN", "starting_structure": "a calculated one from the Alexandria database"}, "values": {"plasma_frequency_eV": 6.73, "rms_fermi_velocity_1e5_m_per_s": 10.4, "resistivity_times_mean_free_path_1e-16_ohm_m2": 11.7, "lowest_plasma_frequency_eV": 5.55, "highest_plasma_frequency_eV": 7.24, "resistivity_times_mean_free_path_along_best_axis_1e-16_ohm_m2": 10.1, "resistivity_times_mean_free_path_along_worst_axis_1e-16_ohm_m2": 16.8}, "ground_state": {"method": "r²SCAN", "program": "dft", "energy_above_hull_meV_per_atom": 103, "magnetic_order": "none"}, "notes_on_the_results": {"notes": ["The plasma frequency is 7.24 eV in the ab plane and 5.55 along c, with a root mean square of 6.73. On their own k-mesh, these sums have 0.24 states per eV and atom at the Fermi level.", "The resistivity times λ is 10.1 × 10⁻¹⁶ Ω m² in the ab plane and 16.8 along c, with a harmonic mean of 11.7."]}, "run_times": {"this_property": ["r²SCAN single point with band energies (9 atoms, 375 k-points, bands at 76 k-points): 16 s on 4 vCPUs (Intel Xeon).", "r²SCAN single point with band energies, 2 runs (9 atoms, 375 k-points): 12 s (bands at 192 k-points) and 16 s (bands at 320 k-points) on 16 vCPUs (Intel Xeon).", "BoltzTraP2, band interpolation and Boltzmann transport, 2 runs (9 atoms, 6 bands): 10 s (76 irreducible k-points) and 11 s (192 irreducible k-points) on 4 vCPUs (Intel Xeon).", "Together these used 9.9 vCPU-minutes."]}}